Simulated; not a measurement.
{"formula": "NdN", "space_group": "Fm-3m", "property": "the gap's shift by zero-point motion and by warming, and its slope", "method": {"name": "the gap with temperature, starting from the crystal as relaxed in r²SCAN", "program": "VASP 6.6.1; our DFT code; the learned potential PET-OMat", "settings": {"functional": "r2SCAN"}, "run_in": "r²SCAN", "in_general": "Second-order perturbation theory (Allen, Heine and Cardona, non-adiabatic) shifts the ground state's band edges by PBEsol's or r²SCAN's harmonic phonons, corrected for long polar waves. Thermal expansion comes from a learned potential, which relaxes the crystal itself, and its effect from the ground state's method. Anharmonicity, spin–orbit coupling and excitons are omitted. PBE's zero-point shifts mostly lie within 25% of measured ones (Miglio and others, 2020), and slopes are usually too gentle. A run that names no functional takes r²SCAN where the tool allows that for the crystal, and otherwise PBEsol. In our tests on 15 crystals, r²SCAN's zero-point shifts were 40% over measured ones at the median. PBEsol's shifts are ABINIT's or Quantum ESPRESSO 7.5's, with our own pseudopotentials. r²SCAN's are VASP's, from displaced supercells. Our scripts join the sums and work out α, the expansion, supercells' force constants and, outside ABINIT, the longest waves.", "caveats": ["Our PAW files hold the 4f electrons of Nd in the core, as those of a trivalent ion, so its 4f moments and levels are left out unless a method treats that shell by name."]}, "values": {"zero-point_shift_of_the_gap_with_r²SCAN's_phonons_in_meV": null, "shift_of_the_gap_at_300_K_from_the_static_crystal's_with_r²SCAN's_phonons_in_meV": null, "change_of_the_gap_with_temperature_near_300_K_with_r²SCAN's_phonons_in_meV/K": null, "change_of_the_gap_with_temperature_near_300_K_at_a_fixed_lattice_with_r²SCAN's_phonons_in_meV/K": null, "zero-point_shift_of_the_gap_at_a_fixed_lattice_with_r²SCAN's_phonons_in_meV": null, "shift_of_the_gap_at_300_K_at_a_fixed_lattice_with_r²SCAN's_phonons_in_meV": null, "band_gap_at_300_K_with_r²SCAN's_phonons_in_eV": null, "Fröhlich_coupling_α_of_the_more_strongly_coupled_carrier_with_r²SCAN's_phonons": null}, "structure": {"cell": {"a": 5.156}, "sites": [["Nd", "4a", 0, 0, 0], ["N", "4b", 0.5, 0.5, 0.5]], "relaxed_in": "r²SCAN", "starting_structure": "a measured one from the Crystallography Open Database"}, "notes_on_the_results": {"notes": ["The gap with temperature, by the non-adiabatic theory of Allen, Heine and Cardona in VASP, with r²SCAN's electrons and harmonic phonons in the ground state's own cell: no result. The long polar waves need the crystal's Born charges, which couldn't be had. In r²SCAN the least direct gap is under our limit of 0.3 eV, below which the response to a field may not be converged."]}, "run_times": {"this_calculation": ["Our DFT code, r²SCAN single point (2 atoms, 10×10×10 k-mesh): 4 s on 4 vCPUs (AMD EPYC).", "Our DFT code, r²SCAN DFPT permittivity and Born charges with their ground state (2 atoms, 10×10×10 k-mesh, 12×12×12 non-uniform k-mesh for the field's response in a reduced basis): 19 s on 4 vCPUs (AMD EPYC).", "The learned potential PET-OMat, relaxation, and quasi-harmonic phonons in supercells (2-atom unit cell): 31 s on 4 vCPUs (AMD EPYC).", "Together these used 3.6 vCPU-minutes."]}}